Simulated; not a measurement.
{"formula": "Na2LaCeF8", "space_group": "I-4m2", "property": "relaxed structure and formation energy", "method": {"name": "r²SCAN+U (U = 1 eV on Ce)", "program": "dft", "known_error": "On oxides and halides of Ce and uranium in our tests, it missed measured formation enthalpies by 0.04 eV per atom on average."}, "notes": ["A learned potential took the relaxation's first steps, and DFT finished it. No distortion of lower symmetry was looked for, except any that an order of spins or orbitals brings, so the crystal may be unstable against one.", "The hull is built from a list of measured and predicted phases of these elements, in the same method. Most of those were relaxed by a learned potential and then loosely by DFT, which in a few left the potential's cell as it was.", "The energies of the metals with a U, and of O₂, F₂ and Cl₂, each have a shift that is fitted to measured formation enthalpies.", "In our tests on fluorides of Cr and Co, the method favoured the metal's higher valence by about 0.2 eV per metal atom, which bears on the energy above the hull.", "A label such as Na1 counts that element's sites, in the structure's order.", "The formation energy is relative to bcc Na, double hcp La, Ce's fitted energy and F₂'s fitted energy.", "Our list of phases has no other structure of this formula, so none was compared.", "The electrons with a U may settle in several states, and this is the lowest that a search found in this cell. The moment on Ce is the spin alone, without the orbital moment, which opposes the spin and is usually larger.", "In our tests on UO₂, CeO₂ and CeF₃, the gap in r²SCAN+U was about 1 to 3 eV too narrow (against the measured gaps in Chen and Kaltsoyannis, J. Phys. Chem. C 126, 11426, 2022; Lukens et al., Chemical Science, 2023; and Itoh et al., Journal of Luminescence, 2009).", "r²SCAN+U can choose the wrong magnetic order, or give one to a crystal that really has none."], "caution": "Some of these results are doubtful; see the notes after them.", "structure": {"cell": {"a": 5.617, "c": 11.304}, "sites": [["Na", "2a", 0, 0, 0], ["Na", "2c", 0, 0.5, 0.25], ["La", "2b", 0, 0, 0.5], ["Ce", "2d", 0, 0.5, 0.75], ["F", "16j", 0.2417, 0.2513, 0.6257]], "relaxed_in": "r²SCAN+U (U = 1 eV on Ce)", "before_relaxation": {"source": "a calculated one from the Alexandria database", "space_group": "I-4m2", "cell": {"a": 5.679, "c": 11.388}, "sites": [["Na", "2a", 0, 0, 0], ["Na", "2c", 0, 0.5, 0.25], ["La", "2b", 0, 0, 0.5], ["Ce", "2d", 0, 0.5, 0.75], ["F", "16j", 0.2382, 0.2514, 0.6256]]}}, "values": {"formation_energy_eV_per_atom": -3.966, "energy_above_hull_meV_per_atom": 27, "band_gap_eV": 1.97, "gap_is_direct": false, "least_direct_gap_eV": 1.98, "density_g_per_cm3": 4.44, "volume_Å3_per_atom": 14.86, "magnetic_order": "ferromagnetic", "kind_of_order_is_decided_in_this_method": false, "net_moment_μB_per_formula_unit": 1.0, "dimensions_of_bonding": 3, "is_polar": false, "nearest_neighbours_Å": {"Ce–F": 2.4, "La–F": 2.42, "Na–F": 2.46}, "neighbours": {"Na1": "8 F at 2.46 Å [NaF₈ cube]", "Na2": "8 F at 2.46 Å [NaF₈ cube]", "La": "8 F at 2.42 Å [LaF₈ cube]", "Ce": "8 F at 2.40 Å [CeF₈ cube]", "F": "1 Ce at 2.40 Å, 1 La at 2.42 Å and 2 Na at 2.46 Å"}, "shortest_distances_of_other_pairs_Å": {"Na–La": 3.97, "Na–Ce": 3.97, "Na–Na": 3.98, "La–Ce": 3.98}, "lowest_mixture_of_other_formulas": [{"formula": "NaCeF4", "space_group": "P3", "share_of_atoms": 0.5, "formation_energy_eV_per_atom": -3.984, "structure_is_by_analogy": true}, {"formula": "LaF3", "space_group": "P-3c1", "share_of_atoms": 0.333, "formation_energy_eV_per_atom": -4.524, "structure_is_from": "the Materials Project"}, {"formula": "NaF", "space_group": "Fm-3m", "share_of_atoms": 0.167, "formation_energy_eV_per_atom": -2.962, "structure_is_from": "the Materials Project"}], "energy_above_that_mixture_meV_per_atom": 27}, "notes_on_the_results": {"notes": ["The lowest orders that were compared lie within 1 meV per magnetic atom of each other, so in this method the crystal would order only below about 10 K, if at all, unless other pairs of spins couple more strongly.", "Through its 8 F, each Na shares edges with 4 Na, 4 La and 4 Ce. Through its 8 F, La shares edges with 8 Na and 4 Ce. Through its 8 F, Ce shares edges with 8 Na and 4 La.", "The magnetic order is undecided, since the lowest states are too close to rank with confidence.", "Occupations of the f shells' natural orbitals, out of 1 for each spin, with U = 1 eV on Ce: Ce, majority 1.00, 0.03, 0.01 × 5 and minority 0.03, 0.01 × 6.", "The band gap is indirect, from the zone-boundary point k = (0.5, 0.5, 0.5) to Γ. Both edges of the gap belong to the majority spin. The least direct gap within one spin lies at Γ. Here k is in the reciprocal axes of the conventional cell."]}, "run_times": {"relaxation_and_ground_state": ["The learned potential PET-MAD, first guess at the structure, which DFT may not use (12 atoms): 15 s on 4 vCPUs (AMD EPYC).", "r²SCAN+U single point, 11 runs: from 13 s (12 atoms, 75 k-points, light settings) to 65 s (12 atoms, 200 k-points, spin-polarised) on 4 vCPUs (Intel Xeon), summing to 5.5 min.", "r²SCAN+U single point, 2 runs (24 atoms, spin-polarised): 21 s (32 k-points, light settings) and 25 s (100 k-points) on 16 vCPUs.", "r²SCAN+U search for the lowest filling of the orbitals, 2 runs (12 atoms, 16 k-points, spin-polarised, light settings): 10 to 32 s each on 4 vCPUs (Intel Xeon).", "r²SCAN+U relaxation (12 atoms, 75 k-points, spin-polarised, 5 steps): 1.7 min on 4 vCPUs (Intel Xeon).", "r²SCAN+U single point with band energies (12 atoms, 200 k-points, bands at 39 k-points, spin-polarised): 19 s on 16 vCPUs (Intel Xeon).", "r²SCAN+U single point with band energies (12 atoms, 200 k-points, bands at 13 k-points, spin-polarised): 65 s on 4 vCPUs (Intel Xeon).", "Together these used 54 vCPU-minutes."]}}